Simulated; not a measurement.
{"formula": "W3Te2Se4", "space_group": "P-6m2", "property": "Seebeck coefficient against doping and temperature", "of": {"carriers": "holes"}, "method": {"name": "Boltzmann equation at a constant relaxation time, on HSE06's bands with spin–orbit coupling, as our own script fitted them to its levels and r²SCAN's", "program": "The DFT code and BoltzTraP2 26.3.1", "known_error": "In our tests on 16 doped crystals with gaps under 1 eV in r²SCAN, it missed 66 measured coefficients by 20 μV/K in the median, and nine in ten by under 70. Our checks add no k-points between the lines that a note describes, so a value can occasionally be off by several times what they show, above all where many bands cross near an edge, as in a supercell."}, "notes": ["Each mass is that of one parabolic band with as many holes and the same conductivity or Seebeck coefficient. Those are of the holes alone, and count the undoped crystal's own among them.", "While one sign of carrier conducts, the coefficient depends on how the relaxation time changes with energy, and not on its length. The second set of values has scattering in proportion to the density of states, which in doped crystals missed measurements by more, nearly always falling short, and sometimes had the wrong sign.", "Doping only moves the Fermi level in the static crystal's bands, which is crude at 10²¹ per cm³. Phonon drag and polarons are left out, and whether the crystal can be so doped or so heated isn't calculated.", "The remaining notes are on the crystal's structure and ground state.", "Without spin–orbit coupling, a narrow gap in r²SCAN+rVV10 of a compound of Sb, Te, Hg or Tl can be too wide as well as too narrow.", "With spin–orbit coupling a gap in r²SCAN+rVV10 is usually too narrow, so it needn't be nearer the real one than the gap without."], "caution": "Some of these results are doubtful; see the notes after them.", "values": {"net_doping_per_cm3": [1e+18, 1e+19, 1e+20, 1e+21], "seebeck_coefficient_microvolt_per_K": {"300 K": [434, 236, 58, 34], "600 K": [494, 302, 118, 81], "900 K": [3, 346, 186, 119]}, "seebeck_coefficient_with_scattering_by_density_of_states_microvolt_per_K": {"300 K": [422, 224, 39, -55], "600 K": [472, 275, 77, -40], "900 K": [220, 306, 119, -10]}, "seebeck_coefficient_by_axis_microvolt_per_K": {"a": {"300 K": [434, 236, 58, 34], "600 K": [494, 302, 118, 81], "900 K": [11, 346, 186, 118]}, "c": {"300 K": [null, null, null, null], "600 K": [null, null, null, null], "900 K": [null, null, null, null]}}, "conductivity_over_relaxation_time_1e18_per_ohm_m_s": {"300 K": [0.041, 0.4, 3.3, 11], "600 K": [0.034, 0.33, 2.8, 11], "900 K": [0.069, 0.26, 2.2, 11]}, "conductivity_over_relaxation_time_by_axis_1e18_per_ohm_m_s": {"a": {"300 K": [0.061, 0.6, 4.9, 17], "600 K": [0.051, 0.5, 4.2, 16], "900 K": [0.1, 0.39, 3.3, 17]}, "c": {"300 K": [null, null, null, null], "600 K": [null, null, null, null], "900 K": [null, null, null, null]}}, "undoped_seebeck_coefficient_microvolt_per_K": {"600 K": -281, "900 K": -265}, "undoped_seebeck_coefficient_with_scattering_by_density_of_states_microvolt_per_K": {"600 K": 70, "900 K": 6}, "undoped_seebeck_coefficient_by_axis_microvolt_per_K": {"a": {"600 K": -277, "900 K": -256}, "c": {"600 K": null, "900 K": null}}, "undoped_conductivity_over_relaxation_time_1e18_per_ohm_m_s": {"600 K": 0.0038, "900 K": 0.074}, "undoped_conductivity_over_relaxation_time_by_axis_1e18_per_ohm_m_s": {"a": {"600 K": 0.0057, "900 K": 0.11}, "c": {"600 K": null, "900 K": null}}, "undoped_carriers_of_each_sign_per_cm3": {"600 K": 4e+16, "900 K": 9.1e+17}, "fermi_level_below_the_valence_band_top_eV": {"300 K": [-0.08, -0.01, 0.1, 0.36], "600 K": [-0.2, -0.08, 0.08, 0.34], "900 K": [-0.32, -0.17, 0.03, 0.31]}, "conductivity_mass_in_electron_masses": {"300 K": [0.69, 0.7, 0.86, 2.5], "600 K": [0.83, 0.84, 1.0, 2.6], "900 K": [1.1, 1.1, 1.3, 2.5]}, "seebeck_mass_in_electron_masses": {"300 K": [0.63, 0.6, 0.43, 1.1], "600 K": [0.52, 0.52, 0.47, 1.4], "900 K": [null, 0.58, 0.61, 1.5]}, "highest_power_factor_over_relaxation_time_1e10_W_per_m_K2_s": {"300 K": 2.5, "600 K": 7.3, "900 K": 16}, "doping_at_that_power_factor_per_cm3": {"300 K": 2e+19, "600 K": 1e+21, "900 K": 1e+21}, "seebeck_coefficient_at_that_power_factor_microvolt_per_K": {"300 K": 174, "600 K": 81, "900 K": 119}, "with_a_coefficient_of_at_least_100_microvolt_per_K": {"highest_power_factor_over_relaxation_time_1e10_W_per_m_K2_s": {"600 K": 4.4}, "doping_at_that_power_factor_per_cm3": {"600 K": 5e+19}, "seebeck_coefficient_at_that_power_factor_microvolt_per_K": {"600 K": 174}}, "gap_of_these_bands_eV": 0.77}, "structure": {"cell": {"a": 3.373, "c": 20.91}, "sites": [["W", "1a", 0, 0, 0], ["W", "2h", "1/3", "2/3", 0.3295], ["Te", "2h", "1/3", "2/3", 0.0893], ["Se", "2g", 0, 0, 0.251], ["Se", "2g", 0, 0, 0.4079]], "relaxed_in": "r²SCAN+rVV10", "starting_structure": "a calculated one from the Alexandria database"}, "ground_state": {"method": "r²SCAN+rVV10", "program": "dft", "energy_above_hull_meV_per_atom": 50, "magnetic_order": "none"}, "notes_on_the_results": {"notes": ["The bands are r²SCAN's, corrected by a fit to HSE06's own levels at 35 k-points. Near the edges the fit misses a point that is left out of it by about 4 meV, on average.", "The bands have a gap of 0.77 eV. HSE06 was made self-consistent on a thin k-mesh, which can widen a narrow gap by about 0.05 eV.", "The sums count the calculated bands' states within 1.2 eV of the band edges, with BoltzTraP2's limit on the Fermi function's argument (fd._FD_XMAX) set to 60. For the second set, our script finds the mean squared velocity at each energy in bins of 0.005 meV, on up to eight randomly shifted k-meshes.", "BoltzTraP2 interpolated the bands from 344 k-points that symmetry leaves distinct, and misses further points near the edges by about 2 meV. The crystal's lattice planes lie up to 20.9 Å apart, so each k-point near a band edge was put on a line of 16 across the zone, at right angles to those planes. As a check, the sums were repeated with lines of half as many, and with a Fourier series that is smoother from one line to the next, each time with other random shifts. That changes the given tables of Seebeck coefficients and conductivities by 5% or less, with a coefficient's size taken as at least 86 μV/K and at most 500. Any that it changes by over 5%, or doesn't give, is null, as is an axis's coefficient wherever its conductivity is. So is any mass or power factor that rests on one, or itself changes by over 10%, or whose best doping isn't settled. The values along an axis are null wherever it conducts under 2% as well as the best, since the fit's errors of a few meV can exceed the bands' own dispersion along it. A Seebeck mass is also null where the coefficient is under 10 μV/K in size.", "The undoped crystal's own electrons and holes change the coefficient by 10 μV/K or more up to 10¹⁹ per cm³ at 900 K, and the second set's often at heavier doping and lower temperature too. Those values hang on the gap, and on giving electrons and holes the same relaxation time.", "The undoped values hang on the gap, and the coefficient above all on the assumption that electrons and holes have the same relaxation time. At 600 and 900 K the two sets disagree even in its sign, so the bands alone don't settle it. At 600 K they hold only for a perfect crystal, since a real one's defects can outnumber so few carriers. At 300 K so few carriers cross the gap that they aren't given.", "The values without an axis are for grains of all orientations side by side. It can conduct under 5% as well along c as it does at best, so the coefficient there is of little use, and a few carriers of the other sign can set it.", "The highest power factor is sought among the dopings of 10¹⁷ to 10²¹ per cm³ that give the coefficient the carriers' own sign, and leave the Fermi level within 0.5 eV of the gap. At 600 and 900 K it is still rising at one of those limits. At 600 K its coefficient is under 100 μV/K in size, so the carriers' own conduction of heat would leave a poor thermoelectric."]}, "run_times": {"this_property": ["r²SCAN single point, 2 runs (9 atoms): 12 s (98 k-points) and 16 s (242 k-points) on 4 vCPUs (AMD EPYC).", "r²SCAN single point with band energies, 2 runs (9 atoms, 98 k-points): 12 s (bands at 6 k-points) and 16 s (bands at 39 k-points) on 4 vCPUs (AMD EPYC).", "r²SCAN+SOC single point with band energies, 5 runs (9 atoms, 98 k-points): from 11 s (bands at 11 k-points) to 28 s (bands at 65 k-points) on 16 vCPUs (AMD EPYC), summing to 86 s.", "r²SCAN+SOC single point with band energies (9 atoms, 98 k-points, bands at 5 k-points): 26 s on 4 vCPUs (AMD EPYC).", "Gaussian-process model of a hybrid's correction to the bands, 3 runs: 1 to 2 s each on 4 vCPUs (AMD EPYC), summing to 4 s.", "HSE06+SOC single point with band energies, 2 runs (9 atoms, 25 k-points, light settings): 4.0 min (bands at 12 k-points) and 4.0 min (bands at 18 k-points) on 16 vCPUs (AMD EPYC).", "r²SCAN+SOC single point with band energies, 3 runs (9 atoms, 98 k-points): from 37 s to 41 s (both of those: bands at 81 k-points) on 16 vCPUs (Intel Xeon), summing to 1.9 min.", "BoltzTraP2, band interpolation and Boltzmann transport, 3 runs (9 atoms, 16 bands): from 28 s (192 irreducible k-points) to 78 s (344 irreducible k-points) on 4 vCPUs (AMD EPYC), summing to 2.7 min.", "Together these used 3.3 vCPU-hours."]}}